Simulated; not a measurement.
{"fragment": "CH2CHCCH2", "formula": "C4H5", "covered_by": "O*, 6 in the cell, or 5.6 a nm²", "face": "Rh(211)", "about": "Part of a network of reactions for the thermal atomic layer deposition of Rh on itself. The slab was cut from the crystal at rev-vdW-DF2's lattice (a = 3.811 Å), and is 8.4 Å thick, with its lowest 50% of atoms held. It has (111) terraces three atoms wide, between (100) steps. In rev-vdW-DF2's tests of this slab with Cl, CO and an adatom, a finer k-mesh than the energies' moved an energy of adsorption by up to 0.02 eV (1.3%), a wider cell (where the site was the same) by 0.006 eV (0.4%), and more held layers by 0.03 eV (1.7%), where the percentages are of those energies' mean size. The clean slab has no moment in rev-vdW-DF2, but r²SCAN+rVV10 has a magnetic state that is 2 meV an atom lower, which isn't used.", "method": "Plane-wave PAW DFT in our DFT code. rev-vdW-DF2 made the structures and vibrations, from starts that learned potentials proposed, and r²SCAN+rVV10, optB88-vdW and RPBE are single points on those structures. optB88-vdW is close kin to rev-vdW-DF2, so their agreement shows little. RPBE has no dispersion, so it binds large fragments too weakly, to the slab and to each other. A star marks what is adsorbed. Energies are electronic, with no zero-point energy unless they say so. PET-MAD ran with D3 dispersion. The slab is Rh72, with its lowest 36 atoms held, in a cell of 1.07 nm² by 25 Å, with a dipole correction. Its k-mesh is 2×2 shifted for structures and 3×3 for energies, which are extrapolated from a Gaussian smearing of 0.2 eV. Each energy had a search for lower electronic states. rev-vdW-DF2's also tested for a magnet, and the other methods have spin only where it found one. In a bond or a structure the slab's atoms are marked (s) and the layer's (l), and z is from the slab's highest atom under the layer alone. Atoms count as bonded within 1.22 times the sum of their covalent radii plus 0.1 Å, and hollows of different stacking aren't told apart. Wavenumbers are with the slab held still, so by the reduced mass the stretch of a bond to one of its atoms is too low, by up to about half where that atom is much the lighter. The layer is held still too, so the stretch of a heavy atom's bond to one of its light atoms can be several times too low. The layer's copies are spectators, and whatever the equation names is added to them. Every structure has that same count, which stay whole on the slab but are arranged anew, and its energy is taken against the layer alone, as its own search arranged it, which needn't be the lowest way. What is added can squeeze the spectators into the rest of a small cell, which can cost more than on a wide face at this coverage. Only a metal atom that is added, bare or in a complex, may bond to spectators, and not if one of its ligands is their like. Any other bond to one counts as another species, and so as another step. Whether such a layer would form, or last at a process's temperature, isn't tested here.", "the_layer_alone_in_rev-vdW-DF2": {"copies_by_their_bonds": {"O to 3 Rh": 6}}, "known_errors": ["Against 9 binding energies of H, O and small molecules on Ru, Rh and Ir, derived from measurements, the mean absolute error was 0.33 eV (29% of the mean size) in rev-vdW-DF2, 0.49 (43%) in r²SCAN+rVV10, 0.33 (29%) in optB88-vdW and 0.29 (25%) in RPBE. In rev-vdW-DF2, all of them were too strong. RPBE's error is mostly that of NH₃ and two alkanes, which it binds too weakly or not at all. In rev-vdW-DF2, 7 differences between them of over 0.2 eV (0.61 on average) were 25% off, and 100% had the right sign. So rev-vdW-DF2 missed our pass mark (0.2 eV and 25%, with differences under 50% off and 85% right in sign). Trends between faces are barely tested. No measured case had a halogen, a precursor or a large ligand, or was on Mo or a compound.", "That check is of clean faces. Among spectators only two values were checked, water's binding among O on Ru and CO's barrier to burning among O on Rh (with 0.44 of a layer, against the measured 0.5), and the mean absolute error was 0.18 eV (20% of the mean size) in rev-vdW-DF2, 0.33 (37%) in r²SCAN+rVV10, 0.18 (21%) in optB88-vdW and 0.27 (30%) in RPBE. These are too few for a pass.", "A lower arrangement may exist. A fragment that is no step's reactant has seldom had such a start.", "Of 161 random states and tops on covered faces, a search twice as long from another seed found one lower by over 0.1 eV for 29 (18%), by 1.12 eV at most, and only a higher one for 25. It found one for 1 of the 2 that had none.", "In 14 random cases with no spin in the narrower cells, VASP's r²SCAN+rVV10 gave the saddles' heights over their two ends within 0.008 eV of this program's on average (1.0% of their mean size), and 0.04 eV at worst."], "search": "The learned potential PET-MAD relaxed 68 starts, and then 32 changes to the lowest. Some were set aside, as it bonded to a spectator (3 starts). Another learned potential relaxed the lowest again. DFT relaxed 4 of the proposed structures.", "reaction": "4 CH4(g) → CH2CHCCH2* + 5.5 H2(g)", "its_energy_eV": {"covered": {"rev-vdW-DF2": 3.48, "r²SCAN+rVV10": 3.8, "optB88-vdW": 3.6, "RPBE": 5.3, "range": "1.82 eV, 45% of their mean size (0.32 eV without RPBE)", "signs": "agree"}, "clean": {"rev-vdW-DF2": 2.92, "r²SCAN+rVV10": 3.18, "optB88-vdW": 3.0, "RPBE": 4.67}}, "rise_from_the_clean_face_eV": {"rev-vdW-DF2": 0.56, "r²SCAN+rVV10": 0.62, "optB88-vdW": 0.6, "RPBE": 0.64, "range": "0.08 eV, 13% of their mean size (0.06 eV without RPBE)", "signs": "agree"}, "in_rev-vdW-DF2": {"bonded": "C to 1 Rh (×3); C to 2 Rh", "bonded_on_the_clean_face": "C to 1 Rh (×3); C to 2 Rh", "bonds_to_the_slab_Å": {"C1–Rh(s)": [2.07], "C4–Rh(s)": [2.1, 2.11], "C5–Rh(s)": [2.19], "C7–Rh(s)": [2.1]}, "own_bonds_Å": {"C1–H2": 1.1, "C1–H3": 1.1, "C1–C4": 1.47, "C4–C5": 1.46, "C5–H6": 1.1, "C5–C7": 1.46, "C7–H8": 1.1, "C7–H9": 1.1}, "bader_charge_e": -0.2, "bader_charges_e": {"C1": -0.11, "H2": 0.04, "H3": 0.06, "C4": -0.17, "C5": -0.07, "H6": 0.05, "C7": -0.1, "H8": 0.05, "H9": 0.04}, "work_function_eV": {"the_layer_alone": 5.67, "with_it": 5.25}, "wavenumbers_cm-1": "154 200 218 341 361 430 474 485 558 629 688 819 900 961 979 985 1072 1094 1157 1316 1353 1398 2909 2951 2962 2977 3044", "to_the_nearest_spectators_Å": ["C4–O(l) 2.96", "C7–O(l) 3.08", "H8–O(l) 3.38"], "structure_Å": "C1 0.00 0.00 0.90; H2 -1.06 -0.01 1.20; H3 0.64 0.50 1.65; C4 0.52 -1.30 0.45; C5 0.25 -2.49 1.26; H6 -0.41 -2.30 2.12; C7 1.20 -3.58 1.43; H8 2.26 -3.33 1.26; H9 1.05 -4.17 2.34; Rh(s) 0.28 1.00 -0.90; Rh(s) -0.08 -1.54 -1.56; Rh(s) 2.25 -0.84 -0.65; Rh(s) -1.29 -3.26 -0.09; Rh(s) 0.71 -4.90 -0.12; O(l) 3.05 0.16 0.91; O(l) 1.22 -6.59 0.80; O(l) 5.17 -1.68 0.79"}, "run_times": ["a search for a fragment's layers with the learned potential PET-MAD (97 atoms): 5,657 s on 16 vCPUs (AMD EPYC).", "anneals by molecular dynamics, and relaxations with a learned potential, and not DFT (78 atoms): 107 s on one shared H100.", "relaxations with a learned potential, and not DFT, 2 runs (78 to 87 atoms): 2 s each on one shared H100.", "rev-vdW-DF2 relaxation of a slab in our DFT code, 9 runs (78 to 87 atoms): 67 to 256 s each on 16 vCPUs (AMD EPYC, Intel Xeon).", "rev-vdW-DF2 single point on a slab in our DFT code, with a search for lower electronic states, 3 runs (78 to 87 atoms): 56 to 684 s each on 16 vCPUs (AMD EPYC, Intel Xeon).", "a search for a fragment's poses with the learned potential PET-MAD (81 atoms): 670 s on 16 vCPUs (Intel Xeon).", "a search for a fragment's poses among spectators with the learned potential PET-MAD (87 atoms): 354 s on 16 vCPUs (AMD EPYC).", "r²SCAN+rVV10 single point on a slab in our DFT code, with a search for lower electronic states, 2 runs (78 to 87 atoms): 192 to 267 s each on 16 vCPUs (AMD EPYC).", "optB88-vdW single point on a slab in our DFT code, with a search for lower electronic states, 2 runs (78 to 87 atoms): 59 to 75 s each on 16 vCPUs (AMD EPYC).", "RPBE single point on a slab in our DFT code, with a search for lower electronic states, 2 runs (78 to 87 atoms): 38 to 69 s each on 16 vCPUs (AMD EPYC).", "rev-vdW-DF2 force constants of an adsorbate by finite differences in our DFT code, 2 runs (87 atoms): 404 to 531 s each on 16 vCPUs (AMD EPYC)."]}